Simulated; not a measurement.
{"formula": "Hf4Ru5Al", "space_group": "P4/mmm", "property": "plasma frequency and Fermi velocity", "method": {"name": "r²SCAN", "program": "The DFT code and BoltzTraP2 26.3.1", "known_error": "In our tests on 28 metals, its plasma frequencies missed the measured ones by 13% in the median and were mostly too high, most of all in the magnets Fe and FeSn, at 1.7 and 2.6 times the measured."}, "notes": ["BoltzTraP2 interpolated the bands from 814 irreducible k-points. The sums over the Fermi surface are at 300 K, without spin–orbit coupling. The plasma frequency is Drude's, unscreened. All electrons are taken to have one mean free path λ, which isn't calculated. Correlations that make electrons heavier are left out."], "structure": {"cell": {"a": 3.201, "c": 15.795}, "sites": [["Hf", "2g", 0, 0, 0.1036], ["Hf", "2g", 0, 0, 0.3106], ["Ru", "1c", 0.5, 0.5, 0], ["Ru", "2h", 0.5, 0.5, 0.2039], ["Ru", "2h", 0.5, 0.5, 0.4083], ["Al", "1b", 0, 0, 0.5]], "relaxed_in": "r²SCAN", "starting_structure": "a calculated one from the Open Quantum Materials Database"}, "values": {"plasma_frequency_eV": 4.19, "rms_fermi_velocity_1e5_m_per_s": 7.5, "resistivity_times_mean_free_path_1e-16_ohm_m2": 22.1, "lowest_plasma_frequency_eV": 3.23, "highest_plasma_frequency_eV": 4.59, "resistivity_times_mean_free_path_along_best_axis_1e-16_ohm_m2": 18.8, "resistivity_times_mean_free_path_along_worst_axis_1e-16_ohm_m2": 34.0}, "ground_state": {"method": "r²SCAN", "program": "dft", "energy_above_hull_meV_per_atom": 10, "magnetic_order": "none"}, "notes_on_the_results": {"notes": ["The plasma frequency is 4.59 eV in the ab plane and 3.23 along c, with a root mean square of 4.19. On their own k-mesh, these sums have 0.19 states per eV and atom at the Fermi level.", "The resistivity times λ is 18.8 × 10⁻¹⁶ Ω m² in the ab plane and 34.0 along c, with a harmonic mean of 22.1."]}, "run_times": {"this_property": ["r²SCAN single point with band energies (10 atoms, 288 k-points, bands at 63 k-points): 22 s on 4 vCPUs (AMD EPYC).", "r²SCAN single point with band energies, 6 runs (10 atoms, 288 k-points): from 10 s (bands at 132 k-points) to 32 s (bands at 320 k-points) on 16 vCPUs (AMD EPYC), summing to 2.0 min.", "BoltzTraP2, band interpolation and Boltzmann transport, 4 runs (10 atoms, 8 bands): from 6 s (330 irreducible k-points) to 11 s (814 irreducible k-points) on 4 vCPUs (AMD EPYC), summing to 32 s.", "Together these used 36 vCPU-minutes."]}}